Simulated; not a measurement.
{"formula": "LiBa2Fe2N3", "space_group": "C2/c", "property": "refractive index and optical absorption", "method": {"name": "r²SCAN by independent particles, moved to HSE06's gap, without excitons, local fields, phonons or spin–orbit coupling", "program": "dft", "known_error": "We have no test on magnets, and in our tests on 54 other crystals with direct gaps over 1.2 eV, it missed the refractive index measured below the gap by 3% on average."}, "notes": ["HSE06 can open a false gap in a magnetic chalcogenide, pnictide or intermetallic compound of V, Cr, Fe, Co or Ni that is really a metal, or make a real gap far too wide: in one of our tests three times the measured one.", "The onsets share the error of HSE06's gap. In our tests on 44 magnetic insulators of 3d metals, HSE06 missed the measured gap, mostly an edge of absorption, by 0.7 eV on average, and was usually too wide.", "The remaining notes are on the crystal's structure and ground state.", "r²SCAN can choose the wrong magnetic order, or give one to a crystal that really has none."], "caution": "Some of these results are doubtful; see the notes after them.", "structure": {"cell": {"a": 6.877, "b": 11.785, "c": 6.779, "beta": 92.52}, "sites": [["Li", "4e", 0, 0.187, 0.25], ["Ba", "8f", 0.2461, 0.0689, 0.9018], ["Fe", "8f", 0.1347, 0.294, 0.6069], ["N", "4e", 0, 0.5991, 0.25], ["N", "8f", 0.1368, 0.1449, 0.5017]], "relaxed_in": "r²SCAN", "starting_structure": "a calculated one from the Materials Project"}, "values": {"refractive_index_at_long_wavelengths": 2.86, "electronic_permittivity": 8.18, "refractive_index_at_589_nm": 3.47, "refractive_index_at_589_nm_by_polarisation": {"along b": 3.1, "at 34° from c": 3.04, "at 32° from a": 4.18}, "birefringence_at_long_wavelengths": 0.556, "birefringence_at_589_nm": 1.137, "abbe_number": null, "onset_of_direct_absorption_at_1_per_μm_eV": 1.62, "onset_above_band_gap_eV": 0.13, "onset_of_direct_absorption_at_10_per_μm_eV": 2.02, "direct_absorption_at_589_nm_per_μm": 16, "efficiency_of_an_ideal_solar_cell_0.5_μm_thick_by_direct_absorption_percent": 27.3}, "ground_state": {"method": "r²SCAN", "program": "dft", "energy_above_hull_meV_per_atom": 0, "magnetic_order": "antiferromagnetic"}, "notes_on_the_results": {"notes": ["Every transition is moved up by 0.83 eV, which makes the least direct gap 1.60 eV, as in HSE06. The band gap in HSE06 is 1.49 eV, and without phonons nothing is absorbed between the two.", "The transition across r²SCAN's least direct gap, at Γ, is weak: its Kane energy 2|p|²/m is 0.17 eV, as a mean over polarisations. The first transition at that point whose mean Kane energy is 1 eV or more lies 2.39 eV higher.", "The polarisations' onsets lie close together: their spread, from where one reaches 1 per μm to where all do, is 0.08 eV.", "Up to 9 eV, the mean ε₂, smoothed, has peaks of 8.5 at 3.4 eV, 9.1 at 4.1 eV and 5.5 at 6.7 eV.", "Light of 589 nm lies above the direct gap, so the index there is the real part of a complex one, which we haven't tested and which can change fast with the wavelength. The mean index doesn't rise from 656 nm to 486, where it is 3.33 and 3.21, so it has no Abbe number.", "Sunlight (AM1.5G) offers 29.4 mA/cm² above the band gap of 1.49 eV, of which a film 500 nm thick on a mirror, with no reflection at its front, absorbs 25.0 by direct transitions. With only the radiative loss of a perfect absorber with that gap, a film's efficiency would be 27.3%. That is as uncertain as the absorption near the edge.", "The shift exceeds the gap that it corrects, so the strength of the absorption near the edge is uncertain. Where that absorption is strong, the index is uncertain too, even at long wavelengths. In a magnet one shift for all transitions is crude, and those within an ion's own shell, which colour many such crystals, are missing.", "The remaining notes are on the crystal's structure and ground state.", "Without a U, the gap in r²SCAN of a compound with moments on an open d shell can be several times too narrow."]}, "run_times": {"this_property": ["HSE06 single point with band energies (16 atoms, 3×3×3 k-mesh, bands at 7 k-points, spin-polarised): 73 s on 16 vCPUs (AMD EPYC).", "r²SCAN single point with independent-particle optics, 2 runs (16 atoms, 144 k-points, spin-polarised): 68 s (1 k-point for the optics, 62 empty bands) and 14 min (96 empty bands) on 16 vCPUs (AMD EPYC).", "Together these used 4.4 vCPU-hours."]}}